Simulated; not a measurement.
{"formula": "Rb2BaCdAs2", "space_group": "Pmc2_1", "property": "spin–orbit splittings at the band edges", "method": {"name": "r²SCAN with spin–orbit coupling", "program": "dft", "known_error": "In our tests on 11 semiconductors with no atom heavier than tellurium, r²SCAN's split-off energies were typically 5% under the measured ones (in Carrier and Wei, arXiv:cond-mat/0403409), while its gaps are usually too narrow, and its spin splittings have had only one test against measurement (Sakano et al., arXiv:1205.3005)."}, "notes": ["The bands, and so the gap, were made self-consistent with spin–orbit coupling, with no atom moved.", "Coordinates of k are in the reciprocal axes of the conventional cell."], "caution": "The crystal's structure or ground state is in some doubt; see the notes after the results.", "structure": {"cell": {"a": 4.832, "b": 9.694, "c": 8.145}, "sites": [["Rb", "2a", 0, 0.1632, 0], ["Rb", "2b", 0.5, 0.0767, 0.3206], ["Ba", "2a", 0, 0.4477, 0.3415], ["Cd", "2b", 0.5, 0.3249, 0.6819], ["As", "2a", 0, 0.1893, 0.5982], ["As", "2b", 0.5, 0.3974, 0.0463]], "relaxed_in": "r²SCAN+rVV10", "starting_structure": "a calculated one from the Alexandria database"}, "values": {"r²SCAN_gap_without_the_coupling_eV": 0.54, "r²SCAN_gap_with_the_coupling_eV": 0.5, "valence_top_at": "near k = (0.04, 0.5, 0)", "conduction_bottom_at": "Γ", "valence_spin_splitting_meV": 79, "valence_spin_splitting_coefficient_α_eV_Å": 0.75, "conduction_spin_splitting_meV": 0, "conduction_spin_splitting_coefficient_α_eV_Å": 0.11}, "ground_state": {"method": "r²SCAN+rVV10", "program": "dft", "energy_above_hull_meV_per_atom": 2, "magnetic_order": "none"}, "notes_on_the_results": {"notes": ["Without the coupling, neither edge is a threefold level that lies clear of the other bands, so no split-off energy is given.", "Spins at the valence edge: the band's two branches lie 79 meV apart. The edge lies 0.054 Å⁻¹ from the zone-boundary point k = (0, 0.5, 0), where time reversal makes them meet, and 20 meV higher than the band there. Near that point they part by 2αk, with a linear coefficient α of 0.75 eV Å along [1 0 0] and next to nothing across it. The spins keep mostly to one axis, along [0 1 0]. Their component along it makes up 100% of their squared length, with each direction of k weighted by its splitting squared. Rashba's pattern makes up 53% of the spins' squared length, with the same weights.", "Spins at the conduction edge: the band's two branches lie within 1 meV of each other. Near Γ they part by 2αk, with a linear coefficient α of 0.11 eV Å along [1 0 0] and next to nothing across it. The spins keep mostly to one axis, along [0 1 0]. Their component along it makes up 98% of their squared length, with each direction of k weighted by its splitting squared. Rashba's pattern makes up 63% of the spins' squared length, with the same weights.", "The remaining notes are on the crystal's structure and ground state.", "At its size, the gap in r²SCAN+rVV10 is typically 20 to 40% too narrow, by our tests, and can be under half the real one."]}, "run_times": {"this_property": ["r²SCAN single point, 2 runs (12 atoms): 20 s (45 k-points) and 43 s (108 k-points) on 4 vCPUs (Intel Xeon).", "r²SCAN single point with band energies (12 atoms, 60 k-points, bands at 88 k-points): 34 s on 16 vCPUs (Intel Xeon).", "r²SCAN single point with band energies (12 atoms, 60 k-points, bands at 8 k-points): 29 s on 4 vCPUs (Intel Xeon).", "r²SCAN+SOC single point with band energies (12 atoms, 54 k-points, with a search for the band edges over many further k-points): 85 s on 16 vCPUs (Intel Xeon).", "Together these used 38 vCPU-minutes."]}}